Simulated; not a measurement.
{"formula": "SrMgSb2", "space_group": "I4/mmm", "property": "Mössbauer parameters", "of": {"nucleus": "121Sb"}, "method": {"name": "r²SCAN+rVV10", "program": "dft", "known_error": "In our tests its isomer shifts missed 16 measured ones by 0.5 mm/s on average, and its quadrupole couplings missed 83 measured ones of various elements, three of them Sb's, by 10% in the median."}, "notes": ["The parameters are for atoms at rest. Velocities are for the γ ray of 37.13 keV. The coupling is eQVzz, for the ground level's tabulated quadrupole moment Q of −543 mb (Stone, IAEA, INDC(NDS)-0833, 2021). A site's number counts its element's sites in the structure's order.", "The isomer shift is against InSb, from the density at the nucleus by a straight line that is fitted to the measured shifts of 16 sites. In our tests that line put InSb itself at +0.47 mm/s, and not at zero. How well it ranks similar crystals hasn't been tested.", "Spin–orbit coupling is left out, which can move the gradients at and beside Sb. In our tests it moved some heavy elements' by next to nothing, and Bi's in Bi₂Se₃ by over half."], "caution": "The crystal's structure or ground state is in some doubt; see the notes after the results.", "structure": {"cell": {"a": 4.469, "c": 23.713}, "sites": [["Sr", "4e", 0, 0, 0.1094], ["Mg", "4d", 0, 0.5, 0.25], ["Sb", "4c", 0, 0.5, 0], ["Sb", "4e", 0, 0, 0.3258]], "relaxed_in": "r²SCAN+rVV10", "starting_structure": "a calculated one from the Alexandria database"}, "values": {"sites": {"Sb1": {"isomer_shift_mm_per_s": -1.29, "quadrupole_coupling_mm_per_s": 22.22, "Vzz_1e21_V_per_m2": -50.7, "asymmetry": 0.21, "Vzz_axis": "along c"}, "Sb2": {"isomer_shift_mm_per_s": 1.04, "quadrupole_coupling_mm_per_s": -1.75, "Vzz_1e21_V_per_m2": 3.99, "asymmetry": 0, "Vzz_axis": "along c"}}, "mean_isomer_shift_mm_per_s": -0.13}, "ground_state": {"method": "r²SCAN+rVV10", "program": "dft", "energy_above_hull_meV_per_atom": 28, "magnetic_order": "none"}, "notes_on_the_results": {"notes": ["By Löwdin's projections, Sb1's valence shell holds 1.64 s and 3.44 p electrons, of which the p orbital along the axis of Vzz holds 1.50 electrons, and the two across it 0.97 each on average; Sb2's valence shell holds 1.64 s and 4.53 p electrons, of which the p orbital along the axis of Vzz holds 1.50 electrons, and the two across it 1.51 each on average. These counts move charge from anions to cations, so they compare only between sites with like neighbours, and to about 0.03 electron. In our tests such counts followed large changes of a gradient, but not always those of about 10%. In a few test crystals an s electron was worth about −19 mm/s of shift, and a p electron +1.", "The remaining notes are on the crystal's structure and ground state.", "Another structure of this formula, one built by analogy in space group Pnma, lies 7 meV per atom below the crystal."]}, "run_times": {"this_property": ["r²SCAN+rVV10 single point with electric field gradients, 2 runs (8 atoms): 10 s (800 k-points) and 24 s (1,944 k-points) on 16 vCPUs (Intel Xeon).", "r²SCAN+rVV10 single point (8 atoms, 512 k-points): 24 s on 4 vCPUs (AMD EPYC).", "Together these used 11 vCPU-minutes."]}}